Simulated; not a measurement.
{"formula": "VO2", "space_group": "P4_2/mnm", "property": "surface energy and work function", "of": {"face": "(1 0 0)", "termination": "O, with V at 0.91 Å beneath it as cut"}, "method": {"name": "r²SCAN on a slab", "program": "dft", "known_error": "In our r²SCAN tests on four faces of Fe and Ni, work functions were 0.25 to 1.0 eV too low, and Fe's mean surface energy matched measurement; other magnets' are untested."}, "notes": ["The slab was started in the crystal's magnetic order, and no other was tried at the face.", "The surface stress is rough: in our test on one face of a metal, it went from 0.8 to 1.9 N/m with the mesh and the thickness.", "The moments are sizes, for each element's outermost atoms, however deep those lie. Each is within a sphere whose radius is about 0.4 of its atom's shortest bond, so a change in that bond at the face changes the value by that alone.", "The cut breaks 15.6 V–O (1.93 Å) bonds per nm², for the two new faces together.", "The slab's atoms weren't shaken in DFT, so any distortion that orders the orbitals at the face may have been missed. In our tests with a U on six faces whose ions have a choice of orbitals, shaking lowered two surface energies, by 12 and 23%.", "The slab is bare and stoichiometric. A learned potential (PET-OMat) chose its cut and starting positions, from which r²SCAN relaxed it. A reconstruction may have been missed, and no other thickness was tried.", "The remaining notes are on the crystal's structure and ground state.", "A measured crystal that otherwise matches it is reported with a distortion to a lower symmetry, which the calculated one lacks.", "A real form can lie above another if it is made at high pressure or temperature. DFT can also misrank two forms, as r²SCAN puts rutile above anatase, and hcp Co above bcc.", "Without a U, r²SCAN can turn an insulating oxide or halide with moments into a metal.", "r²SCAN can give a metal moments that are too large, or that the real one lacks, and can choose the wrong order."], "caution": "Some of these results are doubtful; see the notes after them.", "values": {"surface_energy_J_per_m2": 0.66, "work_function_eV": 6.05, "tensile_surface_stress_averaged_over_directions_N_per_m": -0.6, "outer_atoms_move_out_from_slab_middle_A": {"O": 0.07}, "moment_within_spheres_of_topmost_atoms_μB": {"V": {"least": 0.25, "greatest": 0.77}}, "their_moment_within_spheres_in_the_crystal_μB": {"V": 0.89}}, "measured": ["Measured on VO2 (P21/c): work function 4.81 eV."], "structure": {"cell": {"a": 4.54, "c": 2.83}, "sites": [["V", "2a", 0, 0, 0], ["O", "4f", 0.3002, 0.3002, 0]], "relaxed_in": "r²SCAN", "starting_structure": "a calculated one from the Materials Project", "slab": {"atoms": 72, "thickness_A": 13.6, "surface_cell": {"a": 5.35, "b": 9.63, "gamma": 93.8}}}, "ground_state": {"method": "r²SCAN", "program": "dft", "energy_above_hull_meV_per_atom": 14, "magnetic_order": "ferromagnetic"}, "notes_on_the_results": {"notes": ["Relaxing doubles the face's cell.", "In r²SCAN+U (U = 1 eV on V) the crystal has a gap of 0.45 eV. Here it's relaxed and cut without the U, which our slabs keep only for closed shells, or for magnets with a clear gap. The slab's d or f electrons may still have settled in other orbitals than the crystal's, which isn't checked directly.", "The remaining notes are on the crystal's structure and ground state.", "The crystal's relaxation began in space group C2/m with 12 atoms in the primitive cell, and ended within 0.03 Å of the higher symmetry of space group P4_2/mnm.", "The crystal lies 14 meV per atom above another structure of this formula, a measured one (COD 1530870) in space group C2/m."]}, "run_times": {"this_property": ["The learned potential PET-OMat, first guess at the structure, which DFT may not use (12 atoms): 10 s on 4 vCPUs (Intel Xeon).", "The learned potential PET-OMat, screening and relaxations of candidate slabs, 3 runs (at most 96 atoms): from 55 s (1 face) to 3.3 min (12 faces) on 16 vCPUs (Intel Xeon), summing to 5.3 min.", "r²SCAN relaxation in a fixed cell, 3 runs (spin-polarised, cell with vacuum): from 6.6 min (36 atoms, 56 k-points, 16 steps) to 2.5 h (72 atoms, 28 k-points, 24 steps) on 16 vCPUs (AMD EPYC), summing to 4.5 h.", "r²SCAN single point, 6 runs (spin-polarised): from 42 s (12 atoms, 1,848 k-points) to 50 min (96 atoms, 50 k-points, cell with vacuum) on 16 vCPUs (AMD EPYC), summing to 1.7 h.", "Together these used 101 vCPU-hours.", "These runs were for 3 cuts of its faces together."]}}